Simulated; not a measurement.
{"formula": "BaRuO4", "space_group": "P2_1/c", "property": "band gap and magnetic moments under pressure", "method": {"name": "r²SCAN, from cells of slightly less and more volume with the shape and atoms relaxed, at 0 K", "program": "dft", "known_error": "In our tests of r²SCAN on nine mostly stiff crystals without moments, the gap's dE/d ln V was on average 1.0 eV from the measured one and its dE/dP 7 meV per GPa, though a soft crystal's error per GPa can be many times that, and those tests say nothing of a magnet's slopes."}, "notes": ["The remaining notes are on the crystal's structure and ground state.", "r²SCAN can choose the wrong magnetic order, or give one to a crystal that really has none."], "caution": "Some of these results are doubtful; see the notes after them.", "structure": {"cell": {"a": 7.259, "b": 7.825, "c": 9.084, "beta": 126.69}, "sites": [["Ba", "4e", 0.1707, 0.1571, 0.2771], ["Ru", "4e", 0.3103, 0.6698, 0.1965], ["O", "4e", 0.1079, 0.6602, 0.6124], ["O", "4e", 0.1976, 0.5028, 0.251], ["O", "4e", 0.3222, 0.621, 0.0111], ["O", "4e", 0.4034, 0.2264, 0.1272]], "relaxed_in": "r²SCAN", "starting_structure": "a calculated one from the Alexandria database"}, "values": {"gap_slope_with_pressure_meV_per_GPa": -21.8, "gap_slope_with_log_volume_eV": 1.06, "least_direct_gap_slope_with_log_volume_eV": 0.95, "log_moment_slope_with_log_volume": 0.06, "hydrostatic_bulk_modulus_GPa": 48.5}, "ground_state": {"method": "r²SCAN", "program": "dft", "energy_above_hull_meV_per_atom": 2, "band_gap_eV": 1.19, "magnetic_order": "antiferromagnetic"}, "notes_on_the_results": {"notes": ["With 2% less and more volume (steps of 0.02 in ln V), and the shape and atoms relaxed, in the same magnetic order, the pressure changes by +1.03 and −0.91 GPa, which is a bulk modulus of 48.5 GPa. Each 1% of volume changes a by 0.29%, b by 0.34% and c by 0.25%, and the angles too.", "The r²SCAN gap changes by −21 meV when squeezed and by +21 meV when stretched, so dE/d ln V is 1.06 eV and dE/dP is −21.8 meV per GPa.", "The least direct gap changes by −19 meV when squeezed and by +19 meV when stretched, so its dE/d ln V is 0.95 eV and its dE/dP is −19.6 meV per GPa.", "The integral of the spin density's size, which is 0.35 μB per atom, changes by −0.13% when squeezed and by +0.11% when stretched, so d ln m/d ln V is 0.06.", "A slope of under 1 eV in the volume is within the method's error, so even its sign is unsure.", "The remaining notes are on the crystal's structure and ground state.", "Without a U, the gap in r²SCAN of a compound with moments on an open d shell can be several times too narrow.", "The ground state leaves out spin–orbit coupling, which is strong on Ru, and can change or remove the moments, and with them the order and any gap."]}, "run_times": {"this_property": ["r²SCAN relaxation in a fixed cell, 7 runs (48 atoms, 48 k-points, spin-polarised): from 57 s (3 steps) to 1.8 min (5 steps) on 16 vCPUs, summing to 9.1 min.", "r²SCAN single point with band energies, 3 runs (48 atoms, 48 k-points, spin-polarised): from 44 s (bands at 25 k-points) to 62 s (bands at 37 k-points) on 16 vCPUs (AMD EPYC), summing to 2.7 min.", "Together these used 3.1 vCPU-hours."]}}